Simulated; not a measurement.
{"formula": "CaIn2F6", "space_group": "C2/c", "property": "orbital make-up of the electronic states", "method": {"name": "r²SCAN, with Löwdin's projections of the states", "program": "our DFT code", "known_error": "In our tests on 61 crystals, our DFT code and VASP agreed within 0.05 eV on a centre and 1 point on a share nine times in ten, but another choice of orbitals often changes a share by 10 to 60% of itself, and typically moves a centre by 0.1 eV, or by 0.3 for an early metal's d and 0.7 for a metal's p."}, "notes": ["Our DFT code projects the states on free atoms' orbitals, made orthogonal by Löwdin's method, and our own script averages over energy, so counts and shares are approximate.", "A shell's centre is the mean energy of the middle 80% of its filled states, over all its element's atoms, and its marks are the means around their 10% and 90% points. Its count includes its share of the bonds, so a formally empty shell has one too.", "What a shell has below the lowest energy that is counted, as in the 2s bands of N, O and F, is left out, so its count can be short.", "Energies are from the valence-band top, and states are counted down to −12 eV, or −17 for In 5s. A shell may have gaps between its marks, so its centre is a mean and needn't be a level. Weight in a distant band can pull a mark far out, and the centre too.", "The shares of the highest filled and the lowest empty state are means over any states that are degenerate with them. Those within 0.3 eV can differ, since a flatter band nearby can outweigh that state.", "The rest of the states lies in shells that aren't named, such as most elements' outer s, or in no orbital, as between the atoms. Most metals' empty p shells aren't projected on, so their neighbours' counts and shares take in part of that weight.", "The empty d shell of Ca is projected on for the shares, and not for the counts.", "The d shell of Ca is wide enough to take in part of the neighbours' states, so its weight in the filled states can be too high.", "These states are calculated without spin–orbit coupling, which would split In 5p.", "The remaining notes are on the crystal's structure and ground state.", "The gap of a halide in r²SCAN is typically 25 to 35% too narrow, by our tests."], "structure": {"cell": {"a": 7.491, "b": 13.956, "c": 5.615, "beta": 119.05}, "sites": [["Ca", "4e", 0, 0.0949, 0.25], ["In", "8f", 0.1176, 0.356, 0.0274], ["F", "8f", 0.1154, 0.1962, 0.0248], ["F", "8f", 0.1803, 0.3401, 0.4349], ["F", "8f", 0.1859, 0.0299, 0.7374]], "relaxed_in": "r²SCAN", "starting_structure": "a calculated one from the Alexandria database"}, "values": {"filled_shells": {"In 5s": {"electrons_per_atom": 0.8, "centre_eV": -3.82, "lower_mark_eV": -6.6, "upper_mark_eV": -0.2}, "In 5p": {"electrons_per_atom": 0.8, "centre_eV": -3.34, "lower_mark_eV": -5.4, "upper_mark_eV": -0.2}, "F 2p": {"electrons_per_atom": 5.6, "centre_eV": -3.8, "lower_mark_eV": -5.4, "upper_mark_eV": -2.7}}, "shares_within_0.3_eV_of_the_valence_band_top_percent": {"F 2p": 34, "In 5s": 33, "In 5p": 27, "Ca 3d": 1, "the rest": 5}, "shares_within_0.3_eV_of_the_conduction_band_bottom_percent": {"In 5s": 58, "F 2p": 17, "In 5p": 13, "Ca 3d": 3, "the rest": 9}, "shares_of_the_highest_filled_state_percent": {"F 2p": 34, "In 5s": 33, "In 5p": 28, "the rest": 4}, "shares_of_the_lowest_empty_state_percent": {"In 5s": 60, "F 2p": 17, "In 5p": 14, "Ca 3d": 2, "the rest": 8}}, "ground_state": {"method": "r²SCAN", "program": "our DFT code", "energy_above_hull_meV_per_atom": 30, "magnetic_order": "none"}, "run_times": {"this_property": ["Our DFT code, r²SCAN single point with density of states, 2 runs (18 atoms, 5×5×5 k-mesh, 11×11×11 k-mesh for the density of states): 42 to 50 s each on 16 vCPUs (AMD EPYC).", "Of these, the runs added for the analysis of the shells (methods run: r²SCAN) used 13 vCPU-minutes.", "Of these, the runs added for the analysis of the band edges (methods run: r²SCAN) used 11 vCPU-minutes.", "A calculation may also rest on runs that weren't added for it."]}}